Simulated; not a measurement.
{"formula": "Sc4SiSe2", "space_group": "Cmcm", "property": "magnetic ground state among collinear orders", "method": {"name": "r²SCAN", "program": "dft", "known_error": "On metals with no moment on V to Ni or in an f shell in our tests, it told rightly whether a magnet has a net moment or is an antiferromagnet in 4 of 7, gave moments to 7 of 18 that have no magnetic order, and made weak magnets' moments several times too large. Its competing phases and elements may have used one too. Put on one zero, their energies agreed within 0.13 meV per atom in nine of ten, but about one magnetic run in fifty ended in another state."}, "notes": ["The moments are spins alone, and a site's is that within a sphere whose radius is about 0.4 of its atom's shortest bond.", "A label such as Sc1 counts that element's sites, in the structure's order.", "The polarisation is averaged over about 0.1 eV."], "caution": "Some of these results are doubtful; see the notes after them.", "structure": {"cell": {"a": 3.803, "b": 12.415, "c": 12.505}, "sites": [["Sc", "4a", 0, 0, 0], ["Sc", "4c", 0, 0.454, 0.25], ["Sc", "8f", 0, 0.2793, 0.6292], ["Si", "4c", 0, 0.1058, 0.25], ["Se", "8f", 0, 0.362, 0.0631]], "relaxed_in": "r²SCAN", "starting_structure": "a calculated one from the Alexandria database"}, "values": {"magnetic_order": "ferromagnetic", "kind_of_order_is_decided_in_this_method": false, "net_moment_μB_per_formula_unit": 0.65, "magnetisation_T": 0.052, "site_moments_μB": {"Sc1": 0.07, "Sc2": 0.04, "Sc3": 0.11}, "spin_polarisation_at_fermi_level_percent": 15, "list_of_orders": [{"order": "parallel spins", "energy_meV_per_magnetic_atom": 0}, {"order": "no moments", "energy_meV_per_magnetic_atom": 2.9}]}, "ground_state": {"method": "r²SCAN", "program": "dft", "energy_above_hull_meV_per_atom": 89}, "notes_on_the_results": {"notes": ["By their coarse meshes of k-points, the list's energies can be several meV off.", "The magnetic order is undecided, since the lowest states are too close to rank with confidence. One of them has no moments, and the values are for another. The pairs that Se bridges at over 140° are Sc–Se–Sc at 5.39 Å (179°). DFT often gives a metal weak moments that the real one lacks, so this one's may not be real.", "No state is clearly lower than this one, of those found from eight collinear starts. The list's distances and energies, per magnetic atom, are from rougher runs with fewer k-points, on the structure relaxed from parallel spins. With the full k-points, and relaxed only where that promised a gain, the best other state lies 2.1 meV per magnetic atom higher. One rougher run, whose opposed spins are slight within the atomic spheres, ended 1.0 meV per magnetic atom below parallel spins, and isn't counted among the other states. The atoms that count as magnetic here are 3/4 of the Sc."]}}